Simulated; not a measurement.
{"formula": "AgCd2InS4", "space_group": "I-42m", "property": "dielectric response", "method": {"name": "r²SCAN perturbation theory for the field, and r²SCAN+rVV10 finite displacements for the vibrations, at 0 K", "program": "dft"}, "notes": ["In our tests on crystals that have gaps under 1.5 eV and no Pb or Bi, the electronic permittivity was up to 40% off.", "The indices and the reflectance, at normal incidence, hold well below the gap and above the vibrations, and the polarisability is by Clausius and Mossotti's relation. A single permittivity is a mean over directions, and the single index and the reflectance follow from the mean electronic permittivity. The principal indices are listed lowest first, and the birefringence is their spread.", "Tensors have x along a and y in the plane of a and b, and a Born tensor is that of the atom at its site's listed position, with a row for each direction of the field.", "The listed frequencies are harmonic, at Γ and transverse, with each degenerate set given once. Stability away from Γ wasn't calculated.", "The static permittivity is for a cell that keeps its shape, so it leaves out any part from a piezoelectric strain.", "The remaining notes are on the crystal's structure and ground state.", "r²SCAN+rVV10 puts Cu's and Ag's filled d levels too high, so such a compound's gap is typically 0.6 to 1.1 eV too narrow, and can close."], "caution": "Some of these results are doubtful; see the notes after them.", "structure": {"cell": {"a": 5.864, "c": 11.463}, "sites": [["Ag", "2a", 0, 0, 0], ["Cd", "4d", 0, 0.5, 0.25], ["In", "2b", 0, 0, 0.5], ["S", "8i", 0.2444, 0.2444, 0.377]], "relaxed_in": "r²SCAN+rVV10", "starting_structure": "a calculated one from the Alexandria database"}, "values": {"static_permittivity": 9.16, "electronic_permittivity": 5.99, "ionic_permittivity": 3.18, "refractive_index": 2.45, "principal_refractive_indices": [2.438, 2.451, 2.451], "birefringence": 0.012, "reflectance_below_the_gap": 0.176, "electronic_polarisability_Å3_per_formula_unit": 29.4, "static_permittivity_tensor": [[9.09, 0, 0], [0, 9.09, 0], [0, 0, 9.3]], "electronic_permittivity_tensor": [[6.01, 0, 0], [0, 6.01, 0], [0, 0, 5.95]], "born_charges_e": [{"site": "Ag", "mean": 1.09, "tensor": [[1.13, 0, 0], [0, 1.13, 0], [0, 0, 0.99]]}, {"site": "Cd", "mean": 2.22, "tensor": [[2.2, 0.13, 0], [-0.13, 2.2, 0], [0, 0, 2.24]]}, {"site": "In", "mean": 2.84, "tensor": [[2.79, 0, 0], [0, 2.79, 0], [0, 0, 2.94]]}, {"site": "S", "mean": -2.09, "tensor": [[-2.08, 0.06, 0.39], [0.06, -2.08, 0.39], [0.31, 0.31, -2.1]]}], "infrared_active_frequencies_cm-1": [39, 53, 74, 127, 144, 214, 235, 261, 314, 314], "permittivity_that_each_adds": [0.01, 0.01, 0.03, 0.13, 0.0, 0.89, 1.14, 0.57, 0.17, 0.22], "other_optical_frequencies_cm-1": [59, 252, 276, 295, 318], "highest_polar_longitudinal_frequency_cm-1": 337}, "ground_state": {"method": "r²SCAN+rVV10", "program": "dft", "energy_above_hull_meV_per_atom": 5, "magnetic_order": "none"}, "notes_on_the_results": {"notes": ["The least direct gap is only 1.08 eV in r²SCAN, whose gaps are usually too narrow, so the electronic permittivity and the figures that follow from it may be too large. In our tests r²SCAN's ε∞ was 7% above measurement in GaAs, but 29% in Cu₂O, whose band edge has d states.", "Of the 3.18 that the ions add to the mean permittivity, 1.14 comes from the vibration at 235 cm⁻¹ (kinetic energy 77% S and 11% Cd), 0.89 from that at 214 cm⁻¹ (79% S and 16% Cd) and 0.57 from that at 261 cm⁻¹ (84% S and 14% Cd). The lowest vibration that adds 0.1 or more is at 127 cm⁻¹ (49% Cd, 25% Ag and 20% In), and adds 0.13. The polar vibrations' mean frequency, weighted by what each adds and taken over inverse squares, is 227 cm⁻¹. That leaves out those under 127 cm⁻¹, which together add only 0.06.", "The lowest optical vibration's kinetic energy is 49% Ag, 37% Cd and 13% S, and the highest one's 100% S."], "on_the_method": {"known_error": "In our tests against measurements, in r²SCAN, electronic permittivities over 5, in transition metals' compounds, were typically 16% too high (12 crystals), and static ones under 20 in those compounds were 13% off (10, mostly measured at room temperature)."}}, "run_times": {"this_property": ["r²SCAN+rVV10 finite-difference Γ-point phonons with their ground state (8 atoms, 147 k-points): 54 s on 16 vCPUs (AMD EPYC).", "r²SCAN DFPT permittivity and Born charges with their ground state (8 atoms, 147 k-points, 8×8×8 k-mesh for the density and further k-points of its own for the field's response): 34 s on 16 vCPUs (AMD EPYC).", "Together these used 23 vCPU-minutes."]}}